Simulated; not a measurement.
{"formula": "Sr2SmCu2GaO7", "space_group": "Ima2", "property": "relaxed structure and formation energy", "method": {"name": "r²SCAN+U (U = 3 eV on Cu)", "program": "our DFT code", "known_error": "On oxides, oxysalts and halides of mono- and divalent Cu in our tests, each left out of the fit of its elements' energies, it missed measured formation enthalpies by 0.02 eV per atom on average. Its competing phases and elements may have used any of our builds. Put on one zero, their energies agreed within 0.13 meV per atom in nine of ten, but about one magnetic run in fifty ended in another state."}, "notes": ["A learned potential took the relaxation's first steps, and DFT finished it. No distortion of lower symmetry was looked for, except any that an order of spins or orbitals brings, so the crystal may be unstable against one.", "The hull is built from a list of measured and predicted phases of these elements, in the same method. Most of those were relaxed by a learned potential and then loosely by DFT, which in a few left the potential's cell as it was.", "The energies of the metals with a U, and of O₂, F₂ and Cl₂, each have a shift that is fitted to measured formation enthalpies.", "A label such as O1 counts that element's sites, in the structure's order.", "Our list of phases has no other structure of this formula, so none was compared.", "Sm is calculated as trivalent, with its 4f electrons held in the core, so their moment and levels are left out. Its PAW file is pslibrary's, regenerated with an added f projector that was set by agreement with VASP.", "Holding 4f in the core leaves false steps in formation energy from one lanthanide to the next. In our tests against measurement, and relative to La₂O₃, the sesquioxides in plain r²SCAN are bound too weakly by 0.4 eV for each Pr, 0.25 for Nd and 0.1 for Sm, and too strongly by up to 0.1 for Tb to Er and 0.2 for Tm. Gd's and Lu's, with 4f in the valence, are 0.15 and 0.2 too weak on that scale. The steps are smaller in alloys. The energy above the hull mostly cancels these steps. A frozen 4f shell overstates the lanthanides' contraction. In our r²SCAN tests against measured cells, insulators' volumes were typically 2% too large with Pr or Nd and 1 to 2% too small with Dy to Tm, against 0.5% too large with Y, La or Lu. Sm's empty 4f level may really lie below the conduction band, and narrow the gap.", "In our tests on ten oxides and oxychlorides of divalent Cu, the gap in r²SCAN with a U missed measured ones by 0.4 eV on average, and was from 1.0 too narrow to 0.4 too wide.", "r²SCAN+U can choose the wrong magnetic order, or give one to a crystal that really has none."], "caution": "Some of these results are doubtful; see the notes after them.", "values": {"formation_energy_eV_per_atom": -2.418, "energy_above_hull_meV_per_atom": 0, "band_gap_eV": 1.18, "gap_is_direct": false, "least_direct_gap_eV": 1.77, "density_g_per_cm3": 6.15, "volume_Å3_per_atom": 13.18, "magnetic_order_without_4f_moments": "antiferromagnetic", "kind_of_order_is_decided_in_this_method": true, "net_moment_without_4f_moments_μB_per_formula_unit": 0.0, "dimensions_of_bonding": 3, "is_polar": true, "nearest_neighbours_Å": {"Ga–O": 1.83, "Cu–O": 1.94, "Sm–O": 2.42, "Sr–O": 2.46}, "neighbours": {"Sr": "9 O at 2.46 to 3.16 Å [1 more O at 3.76 Å]", "Sm": "8 O at 2.42 to 2.47 Å [SmO₈ cube]", "Cu": "5 O (4 at 1.94 to 1.96 and 1 at 2.35 Å) [CuO₅ square pyramid]", "Ga": "4 O (2 at 1.83, 1 at 1.89 and 1 at 1.90 Å) [GaO₄ tetrahedron, angles 103 to 133°]", "O1": "2 Ga at 1.89 and 1.90 Å (125° apart) and 2 Sr at 2.46 Å", "O2 and O3": "2 Cu at 1.94 to 1.96 Å (165 to 169° apart), 2 Sm at 2.42 to 2.47 Å and 2 Sr at 2.74 to 2.81 Å", "O4": "1 Ga at 1.83 Å, 1 Cu at 2.35 Å and 4 Sr at 2.49 to 3.16 Å"}, "shortest_distances_of_other_pairs_Å": {"Sr–Cu": 3.2, "Sm–Cu": 3.21, "Sr–Ga": 3.35, "Ga–Ga": 3.36, "Cu–Cu": 3.44, "Sr–Sm": 3.47, "Sr–Sr": 3.74, "Sm–Sm": 3.87}, "lowest_mixture_of_other_formulas": [{"formula": "SrCuO2", "space_group": "Cmcm", "share_of_atoms": 0.462, "formation_energy_eV_per_atom": -1.993, "structure_is_from": "the Materials Project"}, {"formula": "Sm3GaO6", "space_group": "Cmc2_1", "share_of_atoms": 0.256, "formation_energy_eV_per_atom": -3.458, "structure_is_from": "the Materials Project"}, {"formula": "Sr3Ga4O9", "space_group": "P-1", "share_of_atoms": 0.205, "formation_energy_eV_per_atom": -2.631, "structure_is_from": "the Materials Project"}, {"formula": "CuO", "space_group": "C2/c", "share_of_atoms": 0.077, "formation_energy_eV_per_atom": -0.813, "structure_is_from": "the Materials Project"}], "energy_above_that_mixture_meV_per_atom": -9}, "structure": {"cell": {"a": 22.9, "b": 5.521, "c": 5.42}, "sites": [["Sr", "8c", 0.1516, 0.0168, 0], ["Sm", "4a", 0, 0, 0.0033], ["Cu", "8c", 0.075, 0.5009, 0.0036], ["Ga", "4b", 0.25, 0.5706, 0.9632], ["O", "4b", 0.25, 0.6222, 0.6169], ["O", "8c", 0.0642, 0.2478, 0.2518], ["O", "8c", 0.0667, 0.751, 0.7548], ["O", "8c", 0.1768, 0.0456, 0.5276]], "relaxed_in": "r²SCAN+U (U = 3 eV on Cu)", "before_relaxation": {"source": "a calculated one from the Materials Project", "space_group": "Ima2", "cell": {"a": 23.214, "b": 5.572, "c": 5.453}, "sites": [["Sr", "8c", 0.1522, 0.0177, 0], ["Sm", "4a", 0, 0, 0.0023], ["Cu", "8c", 0.0738, 0.5011, 0.0028], ["Ga", "4b", 0.25, 0.5683, 0.9677], ["O", "4b", 0.25, 0.6214, 0.6189], ["O", "8c", 0.0635, 0.2485, 0.2518], ["O", "8c", 0.0666, 0.7496, 0.7527], ["O", "8c", 0.1772, 0.0494, 0.5327]]}}, "notes_on_the_results": {"notes": ["Through its 9 O, Sr shares faces with 4 Sr, 1 Sm and 4 Cu, edges with 2 Ga, and corners with 5 Sr, 4 Sm and 2 Ga. Through its 8 O, Sm shares faces with 2 Sr, edges with 4 Sm and 8 Cu, and corners with 8 Sr. Through its 5 O, Cu shares faces with 4 Sr, edges with 4 Sm, and corners with 4 Cu (Cu–O–Cu 165 to 169°) and 1 Ga. Through its 4 O, Ga shares edges with 4 Sr, and corners with 4 Sr, 2 Cu and 2 Ga (Ga–O–Ga 125°).", "The formation energy is relative to fcc Sr (ferromagnetic in r²SCAN, unlike the real metal; the moments lower that metal by about 8 meV per Sr atom), rhombohedral Sm, Cu's fitted energy, α-Ga and O₂'s fitted energy.", "The relaxed crystal is itself among the listed phases, one from the Materials Project, and the Materials Project or the COD lists a sample in its space group.", "Occupations of the d shells' natural orbitals, out of 1 for each spin, with U = 3 eV on Cu: Cu, majority 1.00 × 3, 0.98, 0.97 and minority 1.00 × 3, 0.97, 0.42.", "The electrons with a U may settle in several states, and this is the lowest that a search found in this cell.", "The band gap is indirect, from the zone-boundary point k = (0.5, 0.5, 0) to the zone-boundary point k = (0, 0.5, 0.5). The least direct gap lies at the zone-boundary point k = (0, 0.5, 0.5). Here k is in the reciprocal axes of the conventional cell."]}, "run_times": {"relaxation_and_ground_state": ["The learned potential PET-OMat, first guess at the structure, which DFT may not use (26 atoms): 11 s on 4 vCPUs (Intel Xeon).", "Our DFT code, r²SCAN+U single point, 5 runs (26 atoms): from 33 s (72 k-points, light settings) to 49 s (25 k-points, spin-polarised) on 4 vCPUs (AMD EPYC), summing to 3.4 min.", "Our DFT code, r²SCAN+U single point, 15 runs (spin-polarised): from 29 s (26 atoms, 72 k-points, light settings) to 82 s (52 atoms, 36 k-points, light settings) on 16 vCPUs (AMD EPYC), summing to 15 min.", "Our DFT code, r²SCAN+U search for the lowest filling of the orbitals, 2 runs (26 atoms, 9 k-points, spin-polarised, light settings): 34 s to 2.5 min each on 4 vCPUs (AMD EPYC).", "Our DFT code, r²SCAN+U relaxation, 2 runs (26 atoms, spin-polarised, 7 steps): 47 s (25 k-points) and 2.2 min (147 k-points) on 16 vCPUs (AMD EPYC).", "Our DFT code, r²SCAN+U single point with band energies, 3 runs (26 atoms, 147 k-points, spin-polarised): from 64 s (bands at 8 k-points) to 1.8 min (bands at 83 k-points) on 16 vCPUs (AMD EPYC), summing to 4.2 min.", "Together these used 6.3 vCPU-hours."]}}